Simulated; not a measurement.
{"formula": "Y6Au5Zn", "space_group": "Cmmm", "property": "Mössbauer parameters", "of": {"nucleus": "197Au"}, "method": {"name": "r²SCAN", "program": "dft", "known_error": "Those of linear gold(I) were 11 to 38% too small, and those of square-planar gold(III) up to 1.9 mm/s off, most of all where the measured one is near zero."}, "notes": ["Spin–orbit coupling is left out, which can move the gradients at and beside Au. In our tests it moved some heavy elements' by next to nothing, and Bi's in Bi₂Se₃ by over half.", "The line was fitted to shifts from −1.47 to +2.45 mm/s, so one outside that range may be further off."], "caution": "Some of these results are doubtful; see the notes after them.", "values": {"sites": {"Au1": {"isomer_shift_mm_per_s": null, "quadrupole_splitting_mm_per_s": -0.96, "Vzz_1e21_V_per_m2": -8.31, "asymmetry": 0.74, "Vzz_axis": "along c"}, "Au2": {"isomer_shift_mm_per_s": null, "quadrupole_splitting_mm_per_s": -0.12}, "Au3": {"isomer_shift_mm_per_s": null, "quadrupole_splitting_mm_per_s": -0.67, "Vzz_1e21_V_per_m2": -5.78, "asymmetry": 0.77, "Vzz_axis": "along a"}}}, "structure": {"cell": {"a": 5.053, "b": 15.28, "c": 7.149}, "sites": [["Y", "4k", 0, 0, 0.2457], ["Y", "8n", 0, 0.3324, 0.2512], ["Au", "2b", 0.5, 0, 0], ["Au", "4i", 0, 0.1703, 0], ["Au", "4j", 0, 0.1541, 0.5], ["Zn", "2c", 0.5, 0, 0.5]], "relaxed_in": "r²SCAN", "starting_structure": "a calculated one from the Alexandria database"}, "ground_state": {"method": "r²SCAN", "program": "dft", "energy_above_hull_meV_per_atom": 30, "magnetic_order": "none"}, "notes_on_the_results": {"notes": ["The parameters are for atoms at rest. Velocities are for the γ ray of 77.3 keV. The splitting has the sign of eQVzz, for the ground level's tabulated quadrupole moment Q of +547 mb (Stone, IAEA, INDC(NDS)-0833, 2021). A site's number counts its element's sites in the structure's order.", "At Au1 the isomer shift comes out as +5.90 mm/s.", "At Au2 the isomer shift comes out as +6.04 mm/s.", "At Au2, a coarser mesh of k-points changes the quadrupole splitting by 0.05 mm/s.", "So its gradient, in 10²¹ V/m², isn't given as a value: Vzz = −1.13 along a and η = 0.41.", "At Au3 the isomer shift comes out as +5.99 mm/s.", "At Au3, a coarser mesh of k-points changes the quadrupole splitting by 0.05 mm/s.", "By Löwdin's projections in the DFT code, Au1's d orbitals hold 9.59 electrons, and dxy + dx²−y² − (dxz + dyz)/2 − dz² is 0.00, with z along the axis of Vzz; Au2's d orbitals hold 9.60 electrons, and dxy + dx²−y² − (dxz + dyz)/2 − dz² is 0.00, with z along the axis of Vzz; Au3's d orbitals hold 9.59 electrons, and dxy + dx²−y² − (dxz + dyz)/2 − dz² is 0.00, with z along the axis of Vzz. These counts move charge from anions to cations, so they compare only between sites with like neighbours, and to about 0.03 electron. A positive imbalance makes Vzz more positive, but uneven p orbitals, which aren't counted, often outweigh it.", "The isomer shift is against a source in Pt, from the density at the nucleus by a straight line that is fitted to the measured shifts of 12 sites. It misses those by nearly a fifth of their range, so the shift isn't given as a value."]}, "run_times": {"this_property": ["r²SCAN single point with electric field gradients (12 atoms, 648 k-points): 2.9 min on 4 vCPUs (Intel Xeon).", "r²SCAN single point with electric field gradients on a coarser k-mesh as a check (12 atoms, 320 k-points): 67 s on 4 vCPUs (Intel Xeon).", "r²SCAN single point (12 atoms, 320 k-points): 17 s on 16 vCPUs (AMD EPYC).", "Together these used 21 vCPU-minutes."]}}